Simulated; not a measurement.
{"formula": "La0.75Y0.25AgSb2", "space_group": "P4/nmm", "property": "random alloy", "of": {"alloy": "La1-xYxAgSb2", "x": 0.25}, "method": {"name": "r²SCAN+rVV10 on a special quasirandom cell of 64 atoms, at 0 K and without the entropy of mixing", "program": "The DFT code, and icet 4.0 for the arrangement", "known_error": "We have no test on such alloys, and in our tests on eight alloys of two metals, the mixing energy missed the measured or fitted one by 17 meV per atom on average, and by 48 in Cu–Au."}, "notes": ["Neither end member was found to have moments, and the cell was calculated without spin.", "The cell holds only 4 Y atoms, so it is a rough stand-in for a random alloy.", "The distances are means over each shared site's 12 nearest atoms."], "values": {"mixing_energy_meV_per_atom": 3.8, "interaction_parameter_eV_per_shared_site": 0.081, "formation_energy_eV_per_atom": -0.822, "density_g_per_cm3": 7.67, "volume_Å3_per_atom": 25.88, "volume_above_vegards_law_percent": 0.1, "mean_nearest_neighbour_distances_Å": {"La–Ag": 3.59, "La–Sb": 3.33, "Y–Ag": 3.58, "Y–Sb": 3.27}}, "structure": {"origin_choice": 2, "cell": {"a": 4.357, "c": 10.906}, "sites": [[{"La": 0.75, "Y": 0.25}, "2c", 0.25, 0.25, 0.2618], ["Ag", "2a", 0.75, 0.25, 0], ["Sb", "2b", 0.75, 0.25, 0.5], ["Sb", "2c", 0.25, 0.25, 0.8285]], "relaxed_in": "r²SCAN+rVV10", "starting_structure": "one between the relaxed LaAgSb2 and YAgSb2, both begun in the structure of LaAgSb2, which is a calculated one from the Materials Project"}, "ground_state": {"method": "r²SCAN+rVV10", "program": "dft", "energy_above_hull_meV_per_atom": 4}, "notes_on_the_results": {"notes": ["The mixing energy takes the end members on their usual meshes, and would be 3.4 meV per atom with them on the cell's own k-points. In our tests on small cells of metals, the k-points left errors of up to 4 meV per atom in the mixing energy.", "The structure is the supercell's average, in LaAgSb2's symmetry, and the atoms lie up to 0.11 Å from its sites. A learned potential took the relaxation's first steps, and DFT finished it.", "The formation energy is relative to double hcp La, hcp Y (ferromagnetic in r²SCAN+rVV10, unlike the real metal; the moments lower that metal by about 40 meV per Y atom), fcc Ag and rhombohedral Sb."]}, "run_times": {"this_property": ["r²SCAN+rVV10 single point, 5 runs (8 atoms): from 9 s (75 k-points, spin-polarised) to 16 s (144 k-points, spin-polarised, light settings) on 4 vCPUs (AMD EPYC), summing to 63 s.", "r²SCAN+rVV10 relaxation, 2 runs (8 atoms): 8 s (196 k-points, 6 steps) and 12 s (384 k-points, 4 steps) on 16 vCPUs (AMD EPYC).", "r²SCAN+rVV10 single point with band energies (8 atoms, 200 k-points, bands at 121 k-points): 8 s on 16 vCPUs (AMD EPYC).", "r²SCAN+rVV10 single point with density of states (8 atoms, 147 k-points, 1,176-point k-mesh for the density of states): 10 s on 16 vCPUs (AMD EPYC).", "r²SCAN+rVV10+SOC single point with density of states (8 atoms, 147 k-points, 1,176-point k-mesh for the density of states): 25 s on 16 vCPUs (AMD EPYC).", "The learned potential PET-MAD, first guess at the structure, which DFT may not use (8 atoms): 12 s on 4 vCPUs (AMD EPYC).", "r²SCAN+rVV10 single point, 7 runs (8 atoms): from 7 s (192 k-points, light settings) to 25 s (512 k-points) on 4 vCPUs (AMD EPYC), summing to 1.7 min.", "r²SCAN+rVV10 single point (64 atoms, 4×4×4 k-mesh): 5.1 min on 16 vCPUs (AMD EPYC).", "r²SCAN+rVV10 relaxation, 2 runs (5 steps): 9 s (8 atoms, 196 k-points) and 3.8 min (64 atoms, 3×3×3 k-mesh) on 16 vCPUs (AMD EPYC).", "r²SCAN+rVV10 single point with band energies, 2 runs (8 atoms, 256 k-points): 9 s (bands at 115 k-points) and 11 s (bands at 379 k-points) on 16 vCPUs (AMD EPYC).", "r²SCAN+rVV10 single point with band energies, 2 runs (8 atoms, 256 k-points): 9 s (bands at 7 k-points) and 11 s (bands at 16 k-points) on 4 vCPUs (AMD EPYC).", "The learned potential PET-MAD, relaxations of the shaken end members, with the choice of their supercell, 2 runs: 29 s (64 atoms) and 47 s (80 atoms) on 4 vCPUs (AMD EPYC).", "HSE06 single point with band energies, 2 runs (8 atoms, bands at 7 k-points): 21 s (72 k-points) and 30 s (147 k-points) on 16 vCPUs (AMD EPYC).", "icet and the learned potential PET-MAD, search for a special quasirandom structure, and its relaxation to start DFT from (64 atoms): 29 s on 4 vCPUs (AMD EPYC).", "Together these used 3.3 vCPU-hours.", "Of these, the runs added for a random alloy's supercell (methods run: r²SCAN+rVV10, a learned potential, HSE06) used 3.2 vCPU-hours.", "A calculation may also rest on runs that weren't added for it.", "Its runs, timed or not, include those on its pure end members."]}}